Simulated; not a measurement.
{"formula": "AlNb4Te8", "space_group": "R3m", "property": "relaxed structure and formation energy", "method": {"name": "r²SCAN+rVV10", "program": "dft", "known_error": "On compounds with a large volume per atom in our tests, it missed measured formation enthalpies by 0.06 eV per atom and volumes by 1.7% on average. Its competing phases and elements may have used any of our builds. Put on one zero, their energies agreed within 0.13 meV per atom in nine of ten, but about one magnetic run in fifty ended in another state."}, "notes": ["A learned potential took the relaxation's first steps, and DFT finished it. No distortion of lower symmetry was looked for, except any that an order of spins or orbitals brings, so the crystal may be unstable against one.", "The values with spin–orbit coupling rest on a further run, with no atom moved and the spins started along c. All the others leave it out.", "The hull is built from a list of measured and predicted phases of these elements, in the same method. Most of those were relaxed by a learned potential and then loosely by DFT, which in a few left the potential's cell as it was.", "In our tests the cohesive energies of 22 transition metals missed by 0.4 eV per atom on average, and a compound carries its elements' errors in proportion.", "A label such as Nb1 counts that element's sites, in the structure's order.", "The formation energy is relative to fcc Al, bcc Nb and trigonal Te.", "r²SCAN+rVV10 can choose the wrong magnetic order, or give one to a crystal that really has none."], "caution": "Some of these results are doubtful; see the notes after them.", "values": {"formation_energy_eV_per_atom": -0.559, "energy_above_hull_meV_per_atom": 8, "cohesive_energy_eV_per_atom": 4.47, "band_gap_eV": 0.28, "gap_is_direct": false, "least_direct_gap_eV": 0.4, "density_g_per_cm3": 6.69, "volume_Å3_per_atom": 27.1, "magnetic_order": "ferromagnetic", "kind_of_order_is_decided_in_this_method": true, "net_moment_μB_per_formula_unit": 1.0, "formation_energy_with_spin_orbit_eV_per_atom": -0.551, "band_gap_with_spin_orbit_eV": 0.25, "dimensions_of_bonding": 3, "is_polar": true, "nearest_neighbours_Å": {"Al–Te": 2.63, "Nb–Te": 2.71}, "neighbours": {"Al": "4 Te (1 at 2.63 and 3 at 2.64 Å) [AlTe₄ tetrahedron]", "Nb1": "6 Te (3 at 2.71 and 3 at 2.98 Å) and 3 Nb at 3.29 Å [NbTe₆ octahedron, angles 75 to 103°]", "Nb2": "6 Te at 2.71 to 3.06 Å and 3 Nb (2 at 3.04 and 1 at 3.29 Å) [NbTe₆ octahedron, uneven bonds, angles 73 to 109°]", "Te1 and Te3": "1 Al at 2.63 to 2.64 Å and 3 Nb at 2.98 to 3.06 Å", "Te2 and Te4": "3 Nb at 2.71 to 2.73 Å"}, "lowest_mixture_of_other_formulas": [{"formula": "AlNb2Te4", "space_group": "P2_1/c", "share_of_atoms": 0.538, "formation_energy_eV_per_atom": -0.583, "structure_is_by_analogy": true}, {"formula": "NbTe2", "space_group": "C2/m", "share_of_atoms": 0.462, "formation_energy_eV_per_atom": -0.547, "structure_is_from": "the Materials Project"}], "energy_above_that_mixture_meV_per_atom": 8}, "structure": {"cell": {"a": 7.867, "c": 19.716}, "sites": [["Al", "3a", 0, 0, 0], ["Nb", "3a", 0, 0, 0.3898], ["Nb", "9b", 0.2045, 0.7955, 0.1976], ["Te", "3a", 0, 0, 0.1333], ["Te", "3a", 0, 0, 0.6357], ["Te", "9b", 0.179, 0.821, 0.9494], ["Te", "9b", 0.1801, 0.8199, 0.4485]], "relaxed_in": "r²SCAN+rVV10", "before_relaxation": {"source": "a calculated one, made by putting other elements into a structure from the Materials Project or the Crystallography Open Database and relaxing it with the learned potential PET-OMat", "space_group": "F-43m", "cell": {"a": 11.273}, "sites": [["Al", "4a", 0, 0, 0], ["Nb", "16e", 0.3999, 0.3999, 0.3999], ["Te", "16e", 0.1363, 0.1363, 0.1363], ["Te", "16e", 0.6371, 0.6371, 0.6371]]}}, "notes_on_the_results": {"notes": ["The crystal's relaxation began in space group F-43m with 13 atoms in the primitive cell, and didn't keep that symmetry.", "Through its 4 Te, Al shares corners with 12 Nb. Through its 6 Te, each Nb shares edges with 6 Nb, and corners with 3 Al.", "No other structure of this formula was found to lie lower.", "The starting structure's symmetry leaves electrons in a partly filled degenerate level, so strains that split it were tried too, and led to this state.", "The band gap runs from the top of the valence bands at a point near k = (0.14, 0, 0.74) in the majority spin to the bottom of the conduction bands at the zone-boundary point k = (0, 0.5, 1) in the other. The least direct gap within one spin lies at the zone-boundary point k = (0, 0.5, 1). Here k is in the reciprocal axes of the conventional cell.", "Spin–orbit coupling changes the gap by at most a third, and on average narrows the direct gaps by under a third of the least one, so the bands are taken not to be inverted by it.", "Calculated moments can open a gap as narrow as this crystal's in one that is really a metal, as r²SCAN's do in TaSe₂, though a real gap may also be wider."]}, "run_times": {"relaxation_and_ground_state": ["The learned potential PET-MAD, first guess at the structure, which DFT may not use (13 atoms): 20 s on 4 vCPUs (AMD EPYC).", "r²SCAN+rVV10 single point, 27 runs: from 11 s (13 atoms, 5×5×5 k-mesh, light settings) to 2.6 min (26 atoms, 64 k-points, spin-polarised, light settings) on 4 vCPUs, summing to 20 min.", "r²SCAN+rVV10 relaxation, 3 runs (13 atoms, 5×5×5 k-mesh, spin-polarised): from 51 s (5 steps) to 2.2 min (8 steps) on 4 vCPUs, summing to 4.0 min.", "r²SCAN+rVV10 relaxation (13 atoms, 5×5×5 k-mesh, spin-polarised, 8 steps): 39 s on 16 vCPUs (AMD EPYC).", "r²SCAN+rVV10 single point with band energies (13 atoms, 5×5×5 k-mesh, bands at 63 k-points, spin-polarised): 55 s on 16 vCPUs (Intel Xeon).", "r²SCAN+rVV10 single point with band energies, 3 runs (13 atoms, spin-polarised): from 38 s (5×5×5 k-mesh, bands at 11 k-points) to 1.8 min (5×5×5 k-mesh, bands at 28 k-points) on 4 vCPUs, summing to 3.3 min.", "r²SCAN+rVV10+SOC single point with band energies, 2 runs (13 atoms, 50 k-points): 24 s (with a search for the band edges over many further k-points) and 37 s (bands at 16 k-points) on 16 vCPUs.", "Together these used 2.5 vCPU-hours."]}}